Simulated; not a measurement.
{"series": "OH_Se in monolayer WSe₂", "what_changes": "the biaxial strain", "about": "These values are gathered from the members' own records, and the series may have further members that aren't given here. A pair of members is compared in the methods that have both. The methods disagree on it if two put it in opposite orders, each by more than any stated margin, and it's otherwise too close to tell if one is within that margin. Signs are counted likewise. A percentage is null where the mean size is within the margin. Agreement between methods doesn't show that they're right.", "quantities": [{"quantity": "the neutral defect's formation energy, with every element from its own phase, in eV", "methods_and_checks": ["Plane-wave DFT, of single defects or pairs in free-standing monolayers, in cells of 72 to 252 sites at Γ, with no spin–orbit coupling. Each charge's lowest shape and spin was searched for, and charged cells are corrected to a lone defect. HSE06, r²SCAN+rVV10 and rev-vdW-DF2 are relaxed on their own lattices. The screened hybrid, whose exact exchange follows the sheet's screening, is a single point on HSE06's structure. X_Y is X on a site of Y, v a vacancy, ad an adatom and i an interstitial. The levels missed their lab check, by about 15% of the gap against 12 that were measured on substrates, and ordered those no better than chance. HSE06's type of doping was right in 24 of 26 cases. No formation energy was checked against a measurement."], "members": [{"member": "-2%", "HSE06": -0.13, "r²SCAN+rVV10": -0.61, "rev-vdW-DF2": -0.68}, {"member": "0%", "note": "At the charge 0, r²SCAN+rVV10 has another shape or spin than HSE06, and rev-vdW-DF2 starts from that. In that shape the group has parted.", "HSE06": 0.13, "r²SCAN+rVV10": -0.31, "rev-vdW-DF2": -0.38}, {"member": "+2%", "note": "The defect overlaps its images, so this value depends on the cell's size. In r²SCAN+rVV10 it moves by +0.21 eV from Γ to the zone's boundary. In r²SCAN+rVV10 and rev-vdW-DF2 a carrier spreads over the cell, unlike in HSE06. At the charge 0, r²SCAN+rVV10 has another shape or spin than HSE06, and rev-vdW-DF2 starts from that.", "HSE06": 0.17, "r²SCAN+rVV10": -0.25, "rev-vdW-DF2": -0.23}, {"member": "+4%", "note": "A carrier spreads over the cell, so this value depends on the cell's size. In r²SCAN+rVV10 it moves by +0.24 eV from Γ to the zone's boundary.", "HSE06": 0.16, "r²SCAN+rVV10": -0.25, "rev-vdW-DF2": -0.25}], "agreement": {"margin": 0.1, "all methods": {"on_each_member's_sign": {"agree": 1, "disagree": 3}, "on_each_pair's_order": {"agree": 3, "disagree": 0, "too_close_to_tell": 3}}, "r²SCAN+rVV10 against HSE06": {"on_each_member's_sign": {"agree": 1, "disagree": 3}, "on_each_pair's_order": {"agree": 3, "disagree": 0, "too_close_to_tell": 3}, "mean_difference": -0.438, "mean_absolute_difference_as_percent_of_the_mean_size": 296.6, "mean_absolute_difference_in_changes_between_members_as_percent_of_their_mean_size": 24.7}, "rev-vdW-DF2 against HSE06": {"on_each_member's_sign": {"agree": 1, "disagree": 3}, "on_each_pair's_order": {"agree": 3, "disagree": 0, "too_close_to_tell": 3}, "mean_difference": -0.468, "mean_absolute_difference_as_percent_of_the_mean_size": 316.9, "mean_absolute_difference_in_changes_between_members_as_percent_of_their_mean_size": 59.1}}}, {"quantity": "the (+1/0) level, in eV above the middle of each method's own gap", "methods_and_checks": ["Plane-wave DFT, of single defects or pairs in free-standing monolayers, in cells of 72 to 252 sites at Γ, with no spin–orbit coupling. Each charge's lowest shape and spin was searched for, and charged cells are corrected to a lone defect. HSE06, r²SCAN+rVV10 and rev-vdW-DF2 are relaxed on their own lattices. The screened hybrid, whose exact exchange follows the sheet's screening, is a single point on HSE06's structure. X_Y is X on a site of Y, v a vacancy, ad an adatom and i an interstitial. The levels missed their lab check, by about 15% of the gap against 12 that were measured on substrates, and ordered those no better than chance. HSE06's type of doping was right in 24 of 26 cases. No formation energy was checked against a measurement."], "members": [{"member": "-2%", "note": "HSE06's gap is 2.15 eV.", "HSE06": 0.37, "screened hybrid": 0.32, "r²SCAN+rVV10": 0.26, "rev-vdW-DF2": 0.16}, {"member": "0%", "note": "HSE06's gap is 2.08 eV. At the charge 0, r²SCAN+rVV10 has another shape or spin than HSE06, and rev-vdW-DF2 starts from that. In that shape the group has parted.", "HSE06": 0.41, "screened hybrid": 0.41}, {"member": "+2%", "note": "HSE06's gap is 1.79 eV. The defect overlaps its images, so this value depends on the cell's size. In r²SCAN+rVV10 it moves by +0.21 eV from Γ to the zone's boundary. In r²SCAN+rVV10, rev-vdW-DF2 and r²SCAN+rVV10 with spin–orbit coupling a carrier spreads over the cell, unlike in HSE06. At the charge 0, r²SCAN+rVV10 has another shape or spin than HSE06, and rev-vdW-DF2 starts from that.", "HSE06": 0.37, "screened hybrid": 0.41, "r²SCAN+rVV10": 0.3, "rev-vdW-DF2": 0.28}, {"member": "+4%", "note": "HSE06's gap is 1.49 eV. A carrier spreads over the cell, so this is a shallow, band-like level whose depth is mostly set by the cell's size, above all in the screened hybrid. In r²SCAN+rVV10 it moves by +0.24 eV from Γ to the zone's boundary.", "HSE06": 0.27, "screened hybrid": 0.26, "r²SCAN+rVV10": 0.15, "rev-vdW-DF2": 0.17}]}, {"quantity": "the (0/-1) level, in eV above the middle of each method's own gap", "methods_and_checks": ["Plane-wave DFT, of single defects or pairs in free-standing monolayers, in cells of 72 to 252 sites at Γ, with no spin–orbit coupling. Each charge's lowest shape and spin was searched for, and charged cells are corrected to a lone defect. HSE06, r²SCAN+rVV10 and rev-vdW-DF2 are relaxed on their own lattices. The screened hybrid, whose exact exchange follows the sheet's screening, is a single point on HSE06's structure. X_Y is X on a site of Y, v a vacancy, ad an adatom and i an interstitial. The levels missed their lab check, by about 15% of the gap against 12 that were measured on substrates, and ordered those no better than chance. HSE06's type of doping was right in 24 of 26 cases. No formation energy was checked against a measurement."], "members": [{"member": "-2%", "note": "HSE06's gap is 2.15 eV.", "HSE06": 0.87, "screened hybrid": 0.85, "r²SCAN+rVV10": 0.82, "rev-vdW-DF2": 0.76}, {"member": "0%", "note": "HSE06's gap is 2.08 eV. At the charge 0, r²SCAN+rVV10 has another shape or spin than HSE06, and rev-vdW-DF2 starts from that. In that shape the group has parted.", "HSE06": 0.95, "screened hybrid": 0.89}, {"member": "+2%", "note": "HSE06's gap is 1.79 eV. The defect overlaps its images, so this value depends on the cell's size. In r²SCAN+rVV10 it moves by -0.21 eV from Γ to the zone's boundary. In HSE06 at the charge -1 the group has parted, so this level includes breaking its bond. In r²SCAN+rVV10, rev-vdW-DF2 and r²SCAN+rVV10 with spin–orbit coupling a carrier spreads over the cell, unlike in HSE06. At the charge 0, r²SCAN+rVV10 has another shape or spin than HSE06, and rev-vdW-DF2 starts from that.", "HSE06": 1.02, "screened hybrid": 0.98, "r²SCAN+rVV10": 0.97, "rev-vdW-DF2": 0.79}, {"member": "+4%", "note": "HSE06's gap is 1.49 eV. A carrier spreads over the cell at one of the two charges, so this value depends on the cell's size. In r²SCAN+rVV10 it moves by -0.24 eV from Γ to the zone's boundary. In HSE06 at the charge -1 the group has parted, so this level includes breaking its bond. At the charge -1 the carrier is lower when spread over the cell in HSE06, where a higher state that holds it is counted.", "HSE06": 0.97, "screened hybrid": 0.94, "r²SCAN+rVV10": 0.87, "rev-vdW-DF2": 0.73}]}]}